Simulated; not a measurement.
{"formula": "Bi2Ga4O9", "space_group": "Pbam", "property": "large polarons", "method": {"name": "r²SCAN, by Fröhlich's model and Feynman's solution of it, from the band masses, the Born charges and the vibrations at Γ", "program": "dft", "known_error": "In our tests on six simple semiconductors and halides, the electrons' coupling lay within 20% of the value that follows from measurements in five (listed by Devreese, arXiv:cond-mat/0004497) and was half of it in CuCl (whose measured phonon we took from memory), and holes, edges of d or f bands and compounds of Pb, Bi or Po weren't tested."}, "notes": ["Spin–orbit coupling is left out. Where an edge is made of the levels of Bi, other than s levels, it can change that carrier's mass severalfold, and the other values change with the mass.", "Masses are in electron masses, at the polar phonons' energy from each band edge, and α is the Fröhlich coupling. The model leaves out short-range forces, which can trap a carrier whatever its α.", "Here k is in the reciprocal vectors of the cell that is given.", "The remaining notes are on the crystal's structure and ground state.", "With spin–orbit coupling a gap in r²SCAN is usually too narrow, so it needn't be nearer the real one than the gap without."], "caution": "Some of these results are doubtful; see the notes after them.", "structure": {"cell": {"a": 7.965, "b": 8.311, "c": 5.906}, "sites": [["Bi", "4g", 0.1748, 0.3297, 0], ["Ga", "4e", 0, 0, 0.2582], ["Ga", "4h", 0.1492, 0.6632, 0.5], ["O", "2d", 0, 0.5, 0.5], ["O", "4g", 0.1473, 0.0685, 0], ["O", "4h", 0.1321, 0.0927, 0.5], ["O", "8i", 0.1301, 0.7929, 0.2433]], "relaxed_in": "r²SCAN", "starting_structure": "a calculated one from the Materials Project"}, "values": {"electron_frohlich_coupling": null, "electron_polaron_binding_meV": null, "electron_polaron_mass_m_e": null, "hole_frohlich_coupling": null, "hole_polaron_binding_meV": null, "hole_polaron_mass_m_e": null, "mean_longitudinal_polar_phonon_meV": null}, "ground_state": {"method": "r²SCAN", "program": "dft", "energy_above_hull_meV_per_atom": 0, "magnetic_order": "none"}, "notes_on_the_results": {"notes": ["A vibration at Γ is imaginary, at 39i cm⁻¹, so the crystal would distort. That vibration's kinetic energy is 56% O and 35% Bi.", "ε∞ is 4.30. What follows is for the undistorted crystal, and leaves out any vibration that stays imaginary with the long wave's own field. By the others, 1/ε∞ − 1/ε₀, as a mean over directions, is 0.184. The longitudinal polar modes that screen most lie between 11 and 90 meV. One mean stands for them only roughly. Of all this, only ε∞ counts as a value.", "Electrons, at the zone-boundary point k = (0, 0, 0.5): the conductivity mass is 0.64, and α uses ⟨√m⟩² = 0.67. Summed over the polar modes, α is 2.74, and with a mean phonon of 48 meV the length √(ħ/2mω) is 10.9 Å. The polaron is bound by 135 meV, and its mass is 1.2. None of these numbers for the electrons counts as a value, since the crystal would distort.", "Holes, at a point near k = (0, 0.22, 0): the conductivity mass is 2.7, and α uses ⟨√m⟩² = 4.2. Summed over the polar modes, α is 7.00, and with a mean phonon of 46 meV the length √(ħ/2mω) is 4.4 Å. The polaron is bound by 376 meV, and its mass is 47. By direction and band, the masses run from about 2.1 to 10 or more, so one mass stands for them only roughly. The polaron's binding and mass are unsure, since so strongly coupled a carrier may well trap itself and hop, which a large polaron's model doesn't describe. None of these numbers for the holes counts as a value, since the crystal would distort, and since in r²SCAN another valley at a point near k = (0, 0.23, 0.5), or a flat stretch of the band, lies within 0.05 eV of their edge, and the model leaves that out.", "The remaining notes are on the crystal's structure and ground state.", "The crystal's relaxation began in space group Pnma with 60 atoms in the primitive cell, and ended within 0.03 Å of the higher symmetry of space group Pbam.", "The ground state's band edges weren't searched for again with spin–orbit coupling, so its gap with that may be too wide.", "Without spin–orbit coupling, a wide gap in r²SCAN of an oxide of Bi is typically within about 10% of the measured edge of absorption."]}, "run_times": {"this_property": ["r²SCAN DFPT Γ-point phonons, permittivity and Born charges with their ground state (30 atoms, 24 k-points, further k-points of its own for the field's response): 2.6 min on 16 vCPUs (AMD EPYC).", "r²SCAN DFPT Γ-point phonons with their ground state (30 atoms, 96 k-points): 2.8 min on 16 vCPUs (AMD EPYC).", "r²SCAN single point with band energies, 4 runs (30 atoms, 24 k-points): from 9 s (bands at 14 k-points) to 21 s (bands at 99 k-points) on 16 vCPUs (AMD EPYC), summing to 58 s.", "r²SCAN single point with band energies (30 atoms, 24 k-points, bands at 1 k-point): 20 s on 4 vCPUs (AMD EPYC).", "Together these used 1.7 vCPU-hours."]}}